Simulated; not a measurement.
{"formula": "K2Hg3Ta2S8", "space_group": "C2", "property": "Bader charges", "method": {"name": "r²SCAN+rVV10, with Bader's analysis of the density", "program": "our DFT code", "known_error": "In our tests on over 100 crystals, our DFT code's and VASP's mean charges of an element differed by 0.01 e in the median, and by about 0.3 e at most, in perchlorates, where our DFT code's match a calculation with all the electrons."}, "notes": ["Sites are numbered by element in the order of the structure's list, and are given only where an element's atoms differ by 0.05 e or more.", "A Bader charge is not an oxidation state: in a salt it's usually smaller, and in an alloy it also counts how the atoms share the space.", "Our own script averages the atoms' charges, and gives any maximum of the density on a bond between two like atoms of a non-metal or metalloid to those atoms.", "The values leave out spin–orbit coupling.", "The remaining notes are on the crystal's structure and ground state.", "The gap in r²SCAN+rVV10 is typically 20 to 30% too narrow, by our tests."], "caution": "The crystal's structure or ground state is in some doubt; see the notes after the results.", "structure": {"cell": {"a": 10.066, "b": 8.163, "c": 10.116, "beta": 105.17}, "sites": [["K", "4c", 0.2178, 0, 0.7313], ["Hg", "2a", 0, 0.3406, 0], ["Hg", "2a", 0, 0.6667, 0], ["Hg", "2b", 0, 0.5499, 0.5], ["Ta", "4c", 0.2443, 0.996, 0.2529], ["S", "4c", 0.0602, 0.8284, 0.2301], ["S", "4c", 0.0582, 0.347, 0.7188], ["S", "4c", 0.2176, 0.1453, 0.0583], ["S", "4c", 0.2381, 0.6662, 0.5604]], "relaxed_in": "r²SCAN+rVV10", "starting_structure": "a calculated one from the Open Quantum Materials Database"}, "values": {"mean_charges_e": {"K": 0.85, "Hg": 0.42, "Ta": 2.07, "S": -0.89}, "charges_of_unlike_sites_e": {"Hg1": 0.34, "Hg2": 0.39, "Hg3": 0.53, "S1": -0.92, "S2": -0.89, "S3": -0.89, "S4": -0.85}, "mean_basin_volumes_Å3": {"K": 21.3, "Hg": 24.7, "Ta": 14.3, "S": 31.3}}, "ground_state": {"method": "r²SCAN+rVV10", "program": "our DFT code", "energy_above_hull_meV_per_atom": 72, "magnetic_order": "none"}, "notes_on_the_results": {"notes": ["The remaining notes are on the crystal's structure and ground state.", "The crystal's relaxation moved far from the starting structure."]}, "run_times": {"this_property": ["Our DFT code, r²SCAN+rVV10 single point with Bader charges (15 atoms, 108 k-points): 19 s on 16 vCPUs (Intel Xeon)."]}}